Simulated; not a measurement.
{"formula": "Na2Cr2VSe6", "space_group": "C2/m", "property": "band gap", "method": {"name": "HSE06, without phonons or spin–orbit coupling", "program": "dft", "known_error": "In our tests HSE06 left no gap in two magnets that are measured to have one of about 1 eV or more."}, "notes": ["The calculation keeps the crystal's symmetry, so it could miss a gap that needs orbitals or charges to order, or atoms to pair.", "The remaining notes are on the crystal's structure and ground state.", "Without a U, r²SCAN can turn an insulating sulfide or selenide with moments into a metal, as r²SCAN did GaV₄S₈ in our tests, though most such metals had no gap in HSE06 either.", "r²SCAN can give a metal moments that are too large, or that the real one lacks, and can choose the wrong order."], "caution": "Some of these results are doubtful; see the notes after them.", "values": {"band_gap_eV": 0.0}, "structure": {"cell": {"a": 6.361, "b": 10.918, "c": 7.319, "beta": 107.02}, "sites": [["Na", "4g", 0, 0.1658, 0], ["Cr", "4h", 0, 0.3314, 0.5], ["V", "2c", 0, 0, 0.5], ["Se", "4i", 0.2683, 0, 0.298], ["Se", "8j", 0.2369, 0.1652, 0.7034]], "relaxed_in": "r²SCAN", "starting_structure": "a calculated one from the Alexandria database"}, "ground_state": {"method": "r²SCAN", "program": "dft", "energy_above_hull_meV_per_atom": 25, "band_gap_eV": 0.0, "magnetic_order": "ferromagnetic", "kind_of_order_is_decided_in_this_method": false}, "notes_on_the_results": {"notes": ["It isn't counted as a half-metal in HSE06: the minority spin has a gap of 2.07 eV, but the Fermi level lies at or beyond its lower edge.", "HSE06's state is the lower of two that were found with the d or f orbitals filled differently, by 4 meV per atom.", "The remaining notes are on the crystal's structure and ground state.", "The magnetic order is undecided, since the lowest states are too close to rank with confidence."]}, "run_times": {"this_property": ["HSE06 single point with band energies, 2 runs (11 atoms, 63 k-points, bands at 14 k-points, spin-polarised): 2.4 to 3.8 min each on 16 vCPUs (Intel Xeon).", "PBEsol+U single point, 6 runs (11 atoms, 12 k-points, spin-polarised): 11 to 18 s each on 4 vCPUs (Intel Xeon), summing to 92 s.", "PBEsol+U search for the lowest filling of the orbitals (11 atoms, 12 k-points, spin-polarised, light settings): 4.1 min on 4 vCPUs (Intel Xeon).", "Together these used 2.0 vCPU-hours."]}}